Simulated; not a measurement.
{"property": "core-level binding energies and their shifts (XPS)", "surface": "bare TiN(100)", "species": "BCl3 (boron trichloride), adsorbed whole. 3 of its Cl are each bonded to 1 Ti of the surface; its B is bonded to 1 N of the surface.", "structure_from": "r²SCAN+rVV10 in our DFT code relaxed it, after a search with a learned potential. It's the lowest structure found in which the adsorbate stays whole, and its reactions, which may lead lower, weren't searched for. In that functional it lies at -2.43 eV from the clean slab and the free adsorbate.", "series": ["Core levels after adsorption of chlorinating gases on bare TiN(100), changing the gas", "Core levels after adsorption of compounds of B on bare TiN(100), changing the ligands", "Core levels after adsorption of the compounds MCl3 on bare TiN(100), changing the central atom M", "Core levels after adsorption of BCl3 on the bare (100) faces of cubic nitrides and carbides, changing the compound", "Core levels after adsorption of BCl3 on the metals, nitrides and oxides that meet in selective deposition, changing the surface"], "slab": "The slab was cut from the bulk crystal, with 4 atomic layers. The lowest 2 are held at the bulk's places. Here its cell has 52 Ti, 52 N, B and 3 Cl in all, on 1.16 nm², which makes 0.86 of the added species per nm².", "definition": "A binding energy is the energy that takes one electron out of that atom's core shell, with the other electrons relaxed and the nuclei held, as in the main line of an X-ray photoelectron spectrum (XPS). It counts from the Fermi level. For a shift from a gas, the clean face's work function is added. A shift is this line less the other, so that a positive one is a higher binding energy. Its initial-state part is the change in the depth of the shell's Kohn–Sham level without a hole, and its final-state part is the rest, which is negative where the hole is better screened. Satellites, multiplets and vibrations are left out.", "method": "Plane-wave PAW DFT in VASP 6.6.1, in r²SCAN, RPBE and PBEsol, all on that one structure, with a cutoff of 450 eV, real-space projectors, Gaussian smearing of 0.15 eV, a Γ-centred 3×3 mesh, and the Coulomb kernel cut off across the vacuum. The PAW files are Ti_sv, N_GW, B and Cl_GW. Each energy is the difference of two self-consistent total energies, with and without the hole (ΔSCF). The hole is spherical and has no spin, and the rest of the core is frozen. The runs have no spin. The electron goes to the Fermi level. Our own classical correction, for a charge and its mirror image with the calculated dipole, takes out the repulsion of the hole's periodic images. Charges are Bader's, from critic2, and count the hole's own. They're only a rough guide to a shift, since a hole makes its atom's basin swell, and the border between two atoms of one element moves easily. So a species' gain of Bader electrons overstates what the hole draws from the slab, most of all where its atom is bonded to the surface. A bond here is a distance within about 0.4 Å of the sum of two covalent radii.", "scale": "The calculation gives only differences, so each functional is made to match one measured line of each element, which no shift depends on: B 1s at 199.98 eV in BCl3 gas (as given by Beach, 1985); Cl 2p3/2 at 207.39 eV in HCl gas (as given by Beach, 1985); Ti 2p3/2 at 453.8 eV from the Fermi level in titanium (as given by the X-Ray Data Booklet); N 1s at 405.52 eV in NH3 gas (as given by Jana and Herbert, 2023).", "known_errors": "Our lab check was on faces of metals, clean and with atoms or small molecules. r²SCAN missed 19 measured shifts of the substrate's own top atoms by 0.07 eV on average, or 20% of their mean size (RPBE by 0.06 eV and PBEsol by 0.06 eV), and by 0.1 at most, and had the right sign in 15 of the 15 of 0.2 eV or more. It missed 34 binding energies by 0.20 eV on average, or 0.05% (RPBE by 0.26 eV and PBEsol by 0.27 eV), and by 0.7 at most. In a change of those from one species or surface to another it missed by 0.29 eV, or 23% of the changes' mean size. That met our own marks. It had no case like this one, with such a species on this sort of substrate, so these values' errors may be larger. The scale of Ti is set in a metallic crystal, and carries over to other materials less well. On such scales r²SCAN's binding energies of gases were off from measurements by -0.1 to +0.1 eV for Sn, -1.2 to -0.3 eV for Ti, -1.1 to -0.3 eV for Cr, +0.3 to +0.4 eV for Fe and +0.2 to +0.9 eV for Co (at most 0.3%), and no other element was tested. A distance between such a line and another element's has that error too, and shifts between like compounds should be surer. On the molecules by which we chose the PAW files, r²SCAN's shifts differed on average from those of all-electron PySCF, whose whole core relaxes, by 0.10 eV for B (3%; 5 molecules; 0.12 eV in the final-state part alone), 0.09 eV for Cl (3%; 7 molecules; 0.03 eV in the final-state part alone), 0.09 eV for Ti (3%; 3 molecules; 0.10 eV in the final-state part alone) and 0.04 eV for N (1%; 8 molecules; 0.02 eV in the final-state part alone). In tests on Al, Cu or Ru, a line moved by 0.02 eV on average and 0.07 at most with the holes twice as far apart, at the same coverage (6 holes, in PBEsol); by 0.01 eV on average and 0.02 at most with a finer k-mesh (6 holes, in PBEsol); by 0.04 eV on average and 0.14 at most with a cutoff of 600 eV and exact projectors (6 holes, in r²SCAN). At the top of a tall species the holes' distance moved one by 0.11 eV. No thicker slab of a metal was tested. No shift of a surface species from a free molecule was checked against measurements, and such a one also has the error of the face's vacuum level. The lines are for this coverage, and include the field of the species in the other cells. In three PBEsol tests outside metals, a quarter of the coverage moved a line by 0.14 to 0.37 eV, or 14 to 27% of the species' change to the vacuum level. A line also depends on its structure: bonds 0.02 Å shorter moved one molecule's Hf 4f by 0.22 eV.", "substrate": {"about": "Its own lines are of a hole in a supercell of 128 atoms of the bulk crystal, at the slab's calculated lattice. The scales' crystals have lattices of their own, so even a pure metal's line can differ a little from the one that sets its scale.", "binding_energy_eV": {"Ti 2p3/2": {"r²SCAN": 454.73, "RPBE": 454.75, "PBEsol": 454.76}, "N 1s": {"r²SCAN": 397.22, "RPBE": 397.22, "PBEsol": 397.43}}, "clean_face's_work_function_eV": {"r²SCAN": 2.71, "RPBE": 2.63, "PBEsol": 2.91}, "work_function_with_the_species_in_r²SCAN_eV": 3.58}, "lines": [{"line": "B 1s", "atom": "B1", "which_is": "B in BCl3, bonded to 3 Cl, and to N of the surface", "atoms_like_it_with_itself": 1, "bond_lengths_ang": {"Cl": [1.91, 1.91, 1.99], "surface N": [1.47]}, "height_over_the_clean_face's_outermost_heavy_atom_ang": 1.7, "binding_energy_eV": {"r²SCAN": 192.93, "RPBE": 193.01, "PBEsol": 192.91}, "shifts": [{"from": "free BCl3's B bonded to 3 Cl", "eV": {"r²SCAN": -4.34, "RPBE": -4.34, "PBEsol": -4.16}, "initial-state_part_in_r²SCAN_eV": -1.58, "final-state_part_in_r²SCAN_eV": -2.76}], "in_r²SCAN": {"bader_charge_without_and_with_the_hole_e": [2.04, 0.69], "species'_gain_of_bader_electrons_with_the_hole": 1.21, "correction_for_the_hole's_images_already_included_eV": -0.01}}, {"line": "Cl 2p3/2", "atom": "Cl2", "which_is": "Cl in BCl3, bonded to B, and to Ti of the surface", "atoms_like_it_with_itself": 3, "bond_lengths_ang": {"B": [1.91], "surface Ti": [2.73]}, "height_over_the_clean_face's_outermost_heavy_atom_ang": 2.5, "binding_energy_eV": {"r²SCAN": 200.17, "RPBE": 200.07, "PBEsol": 200.04}, "shifts": [{"from": "free BCl3's Cl bonded to B", "eV": {"r²SCAN": -4.0, "RPBE": -4.09, "PBEsol": -3.92}, "initial-state_part_in_r²SCAN_eV": -1.53, "final-state_part_in_r²SCAN_eV": -2.47}], "in_r²SCAN": {"bader_charge_without_and_with_the_hole_e": [-0.72, -0.06], "species'_gain_of_bader_electrons_with_the_hole": 0.41, "range_of_the_like_atoms'_initial-state_shifts_from_this_one_eV": [-0.17, 0.0], "correction_for_the_hole's_images_already_included_eV": -0.05}}, {"line": "Ti 2p3/2", "atom": "Ti3", "which_is": "surface Ti bonded to 5 N, and to Cl of the species", "atoms_like_it_with_itself": 3, "bond_lengths_ang": {"N": [2.02, 2.05, 2.11, 2.15, 2.24], "species Cl": [2.73]}, "height_over_the_clean_face's_outermost_heavy_atom_ang": -0.1, "binding_energy_eV": {"r²SCAN": 454.78, "RPBE": 454.79, "PBEsol": 454.79}, "shifts": [{"from": "the substrate's own line", "eV": {"r²SCAN": 0.05, "RPBE": 0.03, "PBEsol": 0.03}, "initial-state_part_in_r²SCAN_eV": 0.17, "final-state_part_in_r²SCAN_eV": -0.12}], "in_r²SCAN": {"bader_charge_without_and_with_the_hole_e": [1.82, 1.45], "range_of_the_like_atoms'_initial-state_shifts_from_this_one_eV": [-0.06, 0.01], "correction_for_the_hole's_images_already_included_eV": 0.0}}, {"line": "N 1s", "atom": "N4", "which_is": "surface N bonded to 5 Ti, and to B of the species", "atoms_like_it_with_itself": 1, "bond_lengths_ang": {"Ti": [2.24, 2.24, 2.24, 2.27, 2.39], "species B": [1.47]}, "height_over_the_clean_face's_outermost_heavy_atom_ang": 0.2, "binding_energy_eV": {"r²SCAN": 397.52, "RPBE": 397.46, "PBEsol": 397.65}, "shifts": [{"from": "the substrate's own line", "eV": {"r²SCAN": 0.3, "RPBE": 0.25, "PBEsol": 0.22}, "initial-state_part_in_r²SCAN_eV": -0.1, "final-state_part_in_r²SCAN_eV": 0.4}], "in_r²SCAN": {"bader_charge_without_and_with_the_hole_e": [-2.04, -1.64], "correction_for_the_hole's_images_already_included_eV": -0.01}}], "agreement_of_the_functionals": {"shifts_whose_sign_they_agree_on": 3, "shifts_whose_sign_they_disagree_on": 0, "other_shifts_within_0.1_eV_of_zero_in_one_or_more": 1, "their_mean_span": "0.11 eV, or 5% of the shifts' mean size"}, "clean_face's_top_atoms'_binding_energies_in_r²SCAN_eV": ["N bonded to 5 Ti, 0.0 Å deep: 396.83", "Ti bonded to 5 N, 0.2 Å deep: 454.80", "N bonded to 6 Ti, 2.2 Å deep: 397.44", "Ti bonded to 6 N, 2.2 Å deep: 454.55"], "structure": {"about": "In Å, with z along the outward normal. The atoms with lines are numbered, and the rest of the species and the slab's nearest atoms follow.", "cell_ang": [[10.77, 0.0, 0.0], [0.0, 10.77, 0.0], [0.0, 0.0, 19.0]], "atoms": ["B1 0.00 0.00 0.00", "Cl2 -0.98 1.42 0.82", "Ti3 0.21 -2.22 -1.79", "N4 -0.17 -0.04 -1.46", "Cl -0.37 -1.68 0.82", "Cl 1.83 0.36 0.68", "N 0.63 -4.19 -1.70", "N 0.21 -2.10 -3.84", "N -1.88 -2.54 -1.77", "N 2.30 -1.71 -1.75", "Ti -0.64 2.13 -1.79", "Ti 2.00 0.39 -1.80", "Ti -2.37 -0.46 -1.85", "Ti -0.19 -0.04 -3.85", "Ti 0.63 -4.16 -3.86", "Ti -1.45 -4.62 -1.87", "Ti -1.85 -2.51 -3.87", "Ti 2.71 -3.76 -1.87", "Ti 2.26 -1.68 -3.86", "N 1.46 2.47 -1.75", "N -2.71 1.62 -1.77", "N -0.61 2.03 -3.84", "N 1.87 0.37 -3.85", "N -2.26 -0.45 -3.85", "N 3.97 0.80 -1.73", "N -1.44 -4.60 -3.86", "N 2.70 -3.76 -3.86"]}, "run_times": ["the ground state of a slab in VASP, in PBEsol and then RPBE and then r²SCAN (108 atoms): 3,214 s on 16 vCPUs (AMD EPYC).", "a core hole of a slab in VASP, in PBEsol and then RPBE and then r²SCAN, 4 runs (108 atoms): 1,666 to 2,690 s each on 16 vCPUs (AMD EPYC, Intel Xeon)."]}